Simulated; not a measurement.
{"formula": "Y4CoB14", "space_group": "P4/mnc", "property": "electric field gradients and quadrupole couplings", "method": {"name": "r²SCAN", "program": "dft", "known_error": "In our tests on 74 crystals, 83 quadrupole couplings of various elements lay typically 10% from the measured ones, and within 25% four times in five, though small ones can be far off."}, "notes": ["The gradients are for atoms at rest. Vzz is the tensor's principal value of largest size. A coupling is the size of eQVzz/h, for the isotope's tabulated quadrupole moment Q (Stone, IAEA, INDC(NDS)-0833, 2021). A site's number counts its element's sites in the structure's order."], "caution": "Some of these results are doubtful; see the notes after them.", "values": {"sites": {"Y": {"Vzz_1e21_V_per_m2": -5.83, "asymmetry": 0.24}, "Co": {"Vzz_1e21_V_per_m2": 6.61, "asymmetry": 0.0, "isotope": "59Co", "quadrupole_coupling_size_MHz": 67.1, "highest_NQR_line_MHz": 14.4}, "B1": {"Vzz_1e21_V_per_m2": -0.64, "asymmetry": 0.0, "Vzz_axis": "along c (towards a neighbouring B)", "isotope": "11B", "quadrupole_coupling_size_MHz": 0.624, "highest_NQR_line_MHz": 0.312}, "B2": {"Vzz_1e21_V_per_m2": 1.17, "asymmetry": 0.26, "Vzz_axis": "along c", "isotope": "11B", "quadrupole_coupling_size_MHz": 1.15, "highest_NQR_line_MHz": 0.583}, "B3": {"Vzz_1e21_V_per_m2": -0.7, "asymmetry": 0.26, "Vzz_axis": "at right angles to c (towards a neighbouring B)", "isotope": "11B", "quadrupole_coupling_size_MHz": 0.684, "highest_NQR_line_MHz": 0.346}}}, "structure": {"cell": {"a": 7.218, "c": 7.497}, "sites": [["Y", "8h", 0.1929, 0.3295, 0], ["Co", "2a", 0, 0, 0], ["B", "4e", 0, 0, 0.3882], ["B", "8g", 0.0885, 0.5885, 0.25], ["B", "16i", 0.0386, 0.8265, 0.2301]], "relaxed_in": "r²SCAN", "starting_structure": "a guess, made by putting other elements into another crystal's structure, and relaxing or resizing it with learned potentials"}, "ground_state": {"method": "r²SCAN", "program": "dft", "energy_above_hull_meV_per_atom": 0, "magnetic_order": "none"}, "notes_on_the_results": {"notes": ["By Löwdin's projections, B1's p orbital along the axis of Vzz holds 0.89 electrons, and the two across it 0.82 each on average; B2's p orbital along the axis of Vzz holds 0.81 electrons, and the two across it 0.89 each on average; B3's p orbital along the axis of Vzz holds 0.88 electrons, and the two across it 0.83 each on average. These counts move charge from anions to cations, so they compare only between sites with like neighbours, and to about 0.03 electron. In our tests an imbalance of under 0.2 electron followed the gradient poorly.", "At Y and Co, a coarser mesh of k-points may change the gradient by up to a quarter, or by 0.04 × 10²¹ V/m² where it is small."]}, "run_times": {"this_property": ["r²SCAN single point with electric field gradients, 2 runs (38 atoms): 12 s (128 k-points) and 15 s (250 k-points) on 16 vCPUs (AMD EPYC).", "r²SCAN single point (38 atoms, 250 k-points): 20 s on 16 vCPUs (AMD EPYC).", "Together these used 13 vCPU-minutes."]}}